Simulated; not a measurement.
{"material": "bilayer Ag₂IF(H₂O)", "family": "bilayers of layered halides, oxides and other crystals", "design": {"layer": "Ag2IF(H2O)"}, "joint": "bilayer Ag₂IF(H₂O)", "method": "Two layers in vacuum, at 0 K, with their atoms and lattice relaxed in r²SCAN+rVV10 (PAW, 500 eV, and 700 eV for the lattice). They are also pressed up to 1.2 Å closer and relaxed again, and the lower minimum is kept. Stiffnesses are those between the layers' centres of mass, with each plane of atoms free to move as a whole, and that for shear is the mean of two directions. The parted layers keep the joint's lattice. Where a crystal has two unlike gaps that alternate, only one is calculated. What is given for one layer is the bottom one's, and the top one may differ. A gap under 0.05 eV is given as 0. None is given unless r²SCAN+rVV10's runs agree in each atom's moment and in the direct gap at the zone's centre, and HSE06 keeps the atoms' spins. No other stacking, magnetic order or charge-density wave is sought. The band gaps weren't checked against measurements.", "check_against_measurements": {"summary": "The gap was compared with those of 43 bulk crystals (Crystallography Open Database), 36 of them with halogens outermost. On the 40 that gave a value it was 0.02 Å too wide on average, and 0.11 Å off in a change between two of them, against 1.0 Å for predicting none. Only three had gaps under 2 Å, which came out about 0.16 Å too narrow, and without them the error is 0.09 Å against 0.46. All but one had at most 8 atoms in a layer's cell, as only half of the list does. The comparison leaves out hydroxides, which are unchecked, and five layers with pnictogens outermost that had been compared earlier, one of which was 1.1 Å wider than its bulk crystal. The stiffnesses were compared with 13 crystals' each, nearly all from a bulk crystal's elastic constants or vibrations, which needn't be a bilayer's. A change in the shear stiffness was off by a factor of 2.3, against 2.7 for predicting none, and one in the normal stiffness by a factor of 2.6, which is no better than predicting none. Without that same pnictogen the factors are 1.5 and 1.9. The work of separation is unchecked.", "properties": {"gap between the layers": {"bar": "met", "least_change_taken_as_resolved": "0.35 Å"}}, "failed": {"normal stiffness": "an error in a change of 0.96 in the logarithm, against a bar of 0.25 and 0.88 for predicting no change"}}, "start": "The layers began as they lie in a library's structure of the crystal, in space group 4, which a learned potential had relaxed, or had left as listed if it hardly moved it. Their gap began at 0.55 Å. Once relaxed, they were pressed 0.8 Å closer and relaxed again, which led to the same energy, within 0.002 J/m².", "spins": "The calculation has no spin polarisation, since parallel spins didn't lower the energy of one layer, as it began, by over 5 meV a cell.", "k_mesh": [9, 7], "values": {"normal_stiffness_GPa_per_nm": 84.6, "breathing_mode_per_cm": 41.3, "breathing_mode_share_of_rigid_motion": 0.96, "shear_stiffness_GPa_per_nm": 26.0, "shear_modes_per_cm": [22.8, 23.0], "gap_between_outermost_nuclei_angstrom": 0.514, "nearest_atoms": "H–F", "nearest_distance_angstrom": 1.53, "work_of_separation_J_per_m2": 0.569, "rigid_pull_angstrom_and_J_per_m2": [[-0.3595, 0.2275], [-0.1795, 0.0441], [0.0005, 0.0], [0.1805, 0.0273], [0.3605, 0.0869], [0.5405, 0.1577], [0.7205, 0.2283], [0.9005, 0.2931], [1.0805, 0.3503]], "one_layer_as_it_lies_in_the_joint": {"method": "HSE06 plus r²SCAN+rVV10's spin–orbit shift", "band_gap_eV": 3.34}, "bilayer": {"method": "HSE06 plus r²SCAN+rVV10's spin–orbit shift", "band_gap_eV": 2.92}}, "structure_before_relaxing": {"lattice_angstrom": [[6.5051, 0.0, 0.0], [0.0, 7.9071, 0.0], [0.0, 0.0, 25.92]], "symbols": ["Ag", "I", "Ag", "O", "I", "Ag", "F", "Ag", "H", "H", "O", "F", "H", "H", "Ag", "I", "Ag", "O", "I", "Ag", "F", "Ag", "H", "H", "O", "F", "H", "H"], "positions_angstrom": [[4.594, 7.873, 10.639], [3.191, 1.75, 8.988], [1.808, 7.571, 10.522], [6.409, 7.021, 9.264], [3.314, 5.703, 12.072], [4.697, 3.617, 10.539], [0.013, 0.498, 11.942], [1.911, 3.919, 10.421], [6.402, 7.51, 8.377], [6.4, 6.027, 9.11], [0.096, 3.068, 11.796], [6.492, 4.451, 9.118], [0.103, 3.557, 12.683], [0.105, 2.073, 11.95], [4.695, 7.873, 15.499], [3.292, 1.75, 13.848], [1.909, 7.571, 15.381], [0.005, 7.021, 14.124], [3.415, 5.703, 16.932], [4.798, 3.617, 15.398], [0.114, 0.498, 16.802], [2.012, 3.919, 15.281], [6.503, 7.51, 13.237], [6.501, 6.027, 13.97], [0.197, 3.068, 16.656], [0.088, 4.451, 13.978], [0.204, 3.557, 17.543], [0.206, 2.073, 16.81]], "layer": [0, 0, 0, 0, 0, 0, 0, 0, 0, 0, 0, 0, 0, 0, 1, 1, 1, 1, 1, 1, 1, 1, 1, 1, 1, 1, 1, 1]}, "structure": {"lattice_angstrom": [[6.1317, 0.0, 0.0], [0.0, 7.5771, 0.0], [0.0, 0.0, 25.92]], "symbols": ["Ag", "I", "Ag", "O", "I", "Ag", "F", "Ag", "H", "H", "O", "F", "H", "H", "Ag", "I", "Ag", "O", "I", "Ag", "F", "Ag", "H", "H", "O", "F", "H", "H"], "positions_angstrom": [[4.212, 7.901, 10.743], [2.591, 1.701, 8.926], [1.624, 6.981, 10.473], [5.795, 6.772, 9.209], [3.241, 5.482, 12.15], [4.266, 3.218, 10.526], [0.045, 0.388, 11.914], [1.613, 4.039, 10.431], [5.835, 7.124, 8.315], [5.742, 5.74, 9.141], [0.027, 2.922, 11.816], [5.848, 4.351, 9.232], [0.01, 3.375, 12.703], [0.13, 1.946, 11.96], [4.613, 7.828, 15.488], [2.986, 1.694, 13.769], [1.961, 7.007, 15.394], [0.069, 6.71, 14.103], [3.636, 5.489, 16.993], [4.603, 3.193, 15.446], [0.379, 0.562, 16.687], [2.015, 4.112, 15.177], [6.217, 7.163, 13.217], [6.097, 5.735, 13.959], [0.432, 2.983, 16.71], [0.05, 4.177, 14.006], [0.392, 3.336, 17.605], [0.485, 1.952, 16.778]], "layer": [0, 0, 0, 0, 0, 0, 0, 0, 0, 0, 0, 0, 0, 0, 1, 1, 1, 1, 1, 1, 1, 1, 1, 1, 1, 1, 1, 1]}, "run_times": ["r²SCAN+rVV10 single points, 2 runs (14 atoms): 15 to 68 s each on 16 vCPUs (AMD EPYC).", "r²SCAN+rVV10 relaxation of the lattice in the DFT code, 3 runs (28 atoms): 358 to 4,315 s each on 16 vCPUs (AMD EPYC, Intel Xeon).", "r²SCAN+rVV10 relaxation, 3 runs (14 to 28 atoms): 138 to 940 s each on 16 vCPUs (AMD EPYC).", "r²SCAN+rVV10 single points, 22 runs (28 atoms): 118 to 1,484 s each on 16 vCPUs (AMD EPYC, Intel Xeon).", "r²SCAN+rVV10, also with spin–orbit coupling, and HSE06 band edges, 2 runs (14 to 28 atoms): 66 to 100 s each on 32 vCPUs (AMD EPYC)."]}